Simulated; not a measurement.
{"formula": "Rb2PbGeO4", "space_group": "Pmmn", "property": "spin–orbit splittings at the band edges", "method": {"name": "r²SCAN with spin–orbit coupling", "program": "dft", "known_error": "In our tests on 11 semiconductors with no atom heavier than tellurium, r²SCAN's split-off energies were typically 5% under the measured ones (in Carrier and Wei, arXiv:cond-mat/0403409), while its gaps are usually too narrow, and its spin splittings have had only one test against measurement (Sakano et al., arXiv:1205.3005)."}, "notes": ["The bands, and so the gap, were made self-consistent with spin–orbit coupling, with no atom moved.", "The crystal has an inversion, which with time reversal keeps every level twofold, so no band's spins are split.", "Coordinates of k are in the reciprocal axes of the conventional cell.", "The remaining notes are on the crystal's structure and ground state.", "The gap in r²SCAN is typically 20 to 30% too narrow, by our tests.", "With spin–orbit coupling a gap in r²SCAN is usually too narrow, so it needn't be nearer the real one than the gap without."], "values": {"r²SCAN_gap_without_the_coupling_eV": 3.71, "r²SCAN_gap_with_the_coupling_eV": 3.44, "valence_top_at": "near k = (0.47, 0.48, 0)", "conduction_bottom_at": "near k = (0, 0, 0.17)", "valence_spin_splitting_meV": 0, "valence_spin_splitting_coefficient_α_eV_Å": 0, "conduction_spin_splitting_meV": 0, "conduction_spin_splitting_coefficient_α_eV_Å": 0}, "structure": {"origin_choice": 2, "cell": {"a": 5.99, "b": 8.011, "c": 6.429}, "sites": [["Rb", "4e", 0.25, 0.0121, 0.2404], ["Pb", "2a", 0.25, 0.25, 0.7445], ["Ge", "2b", 0.25, 0.75, 0.6586], ["O", "4e", 0.25, 0.5644, 0.801], ["O", "4f", 0.5107, 0.25, 0.5076]], "relaxed_in": "r²SCAN", "starting_structure": "a calculated one from the Alexandria database"}, "ground_state": {"method": "r²SCAN", "program": "dft", "energy_above_hull_meV_per_atom": 25, "magnetic_order": "none"}, "notes_on_the_results": {"notes": ["Without the coupling, neither edge is a threefold level that lies clear of the other bands, so no split-off energy is given."]}, "run_times": {"this_property": ["r²SCAN+SOC single point with band energies (16 atoms, 36 k-points, with a search for the band edges over many further k-points): 8 s on 16 vCPUs (AMD EPYC)."]}}